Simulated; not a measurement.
{"formula": "CoThF6", "space_group": "R-3", "property": "magnetic ground state among collinear orders", "method": {"name": "r²SCAN+U (U = 2.3 eV on Co)", "program": "dft", "known_error": "On oxides and halides with a U in our tests, it told rightly whether a magnet has a net moment or is an antiferromagnet in 158 of 184, missed measured ordered moments by 0.3 μB on average, and gave an order to 10 of 11 that really have none. Its competing phases and elements may have used any of our builds. Put on one zero, their energies agreed within 0.13 meV per atom in nine of ten, but about one magnetic run in fifty ended in another state."}, "notes": ["The moments are spins alone, and a site's is that within a sphere whose radius is about 0.4 of its atom's shortest bond.", "The values with spin–orbit coupling rest on a further run, with no atom moved and the spins started along c. All the others leave it out.", "In our tests on five chlorides and bromides, the gap in r²SCAN with a U was up to 1.5 eV too narrow. We have tested no fluoride, whose gap may be several eV too narrow."], "caution": "Some of these results are doubtful; see the notes after them.", "structure": {"cell": {"a": 5.458, "c": 14.896}, "sites": [["Co", "3a", 0, 0, 0], ["Th", "3b", 0, 0, 0.5], ["F", "18f", 0.0204, 0.3127, 0.0796]], "relaxed_in": "r²SCAN+U (U = 2.3 eV on Co)", "starting_structure": "a calculated one from the Alexandria database"}, "values": {"magnetic_order": "ferromagnetic", "kind_of_order_is_decided_in_this_method": false, "net_moment_μB_per_formula_unit": 3.0, "magnetisation_T": 0.27, "site_moments_μB": {"Co": 2.65}, "with_spin_orbit": {"sizes_of_spin_moments_μB": {"Co": 2.65}, "net_spin_moment_μB_per_formula_unit": 3.0}, "without_it_on_the_same_k_points": {"sizes_of_spin_moments_μB": {"Co": 2.65}, "net_spin_moment_μB_per_formula_unit": 3.0}, "list_of_orders": [{"order": "spins opposed in none of the Co–Co pairs at 5.46 Å and all at 5.88 Å", "energy_meV_per_magnetic_atom": -0.2}, {"order": "spins opposed in 2/3 of the Co–Co pairs at 5.46 Å and 1/3 at 5.88 Å", "energy_meV_per_magnetic_atom": -0.2}, {"order": "spins opposed in 2/3 of the Co–Co pairs at 5.46 Å and 2/3 at 5.88 Å", "energy_meV_per_magnetic_atom": 0.0}, {"order": "parallel spins", "energy_meV_per_magnetic_atom": 0}]}, "ground_state": {"method": "r²SCAN+U", "program": "dft", "energy_above_hull_meV_per_atom": 98}, "notes_on_the_results": {"notes": ["By their coarse meshes of k-points, the list's energies can be several meV off.", "The lowest orders that were compared lie within 1 meV per magnetic atom of each other, so in this method the crystal would order only below about 10 K, if at all, unless other pairs of spins couple more strongly.", "The crystal's relaxation began in space group P-1 with 8 atoms in the primitive cell, and ended within 0.03 Å of the higher symmetry of space group R-3.", "The magnetic order is undecided, since the lowest states are too close to rank with confidence. One of them has opposed spins and no net moment, and the values are for another.", "No state is clearly lower than this one, of those found from five collinear starts. The list's distances and energies, per Co, are from rougher runs with fewer k-points, on the structure relaxed from parallel spins. With the two compared states relaxed and with the full k-points, the best other state lies 0.2 meV per Co lower. That is so slight that parallel spins are shown by convention. The list leaves out the state without moments, which lies at +2948.", "The electrons with a U may settle in several states, and this is the lowest that a search found in this cell."]}}